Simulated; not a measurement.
{"formula": "TiNbO4", "space_group": "P2_1/c", "property": "band gap", "method": {"name": "HSE06, without phonons or spin–orbit coupling", "program": "dft", "known_error": "In our tests on seven magnetic oxides of Ti or V, HSE06's gap was 0.9 to 2.2 eV wider than the measured one."}, "notes": ["Those differ slightly, which adds to the error of any difference between the runs, and can by itself fail a check.", "Whether the gap is direct is judged in the zone of the magnetic cell, which is twice as large as the crystal's primitive cell and folds its bands.", "HSE06 can hold up moments and open a false gap in a compound that is really a metal, as many with one d electron or a mixed valence are.", "The remaining notes are on the crystal's structure and ground state.", "r²SCAN+U can choose the wrong magnetic order, or give one to a crystal that really has none.", "A U can give moments to a compound with one d electron that really has none, as it does the metal SrVO₃, and VO₂, whose ions really pair."], "caution": "The crystal's structure or ground state is in some doubt; see the notes after the results.", "values": {"band_gap_eV": 0.98, "gap_type": "indirect", "least_direct_gap_eV": 1.12, "sizes_of_the_largest_moments_within_atomic_spheres_μB": {"Ti": 0.67}}, "structure": {"cell": {"a": 5.616, "b": 4.728, "c": 5.652, "beta": 114.12}, "sites": [["Ti", "2a", 0, 0, 0], ["Nb", "2d", 0.5, 0, 0.5], ["O", "4e", 0.162, 0.1981, 0.3648], ["O", "4e", 0.3574, 0.7073, 0.665]], "relaxed_in": "r²SCAN+U (U = 1.4 eV on Ti)", "starting_structure": "a calculated one from the Alexandria database"}, "ground_state": {"method": "r²SCAN+U", "program": "dft", "energy_above_hull_meV_per_atom": 6, "band_gap_eV": 0.27, "magnetic_order": "antiferromagnetic"}, "notes_on_the_results": {"notes": ["The remaining notes are on the crystal's structure and ground state.", "The crystal lies 6 meV per atom above another structure of this formula, one from Alexandria in space group C2/m."]}, "run_times": {"this_property": ["HSE06 single point with band energies, 2 runs (24 atoms, 24 k-points, spin-polarised): 78 s (bands at 5 k-points) and 88 s (bands at 6 k-points) on 16 vCPUs (AMD EPYC).", "PBEsol+U single point, 2 runs (24 atoms, 12 k-points, spin-polarised): 8 s each on 4 vCPUs (AMD EPYC).", "PBEsol+U search for the lowest filling of the orbitals (24 atoms, 12 k-points, spin-polarised, light settings): 46 s on 4 vCPUs (AMD EPYC).", "HSE06 single point with band energies (24 atoms, 24 k-points, bands at 6 k-points, spin-polarised): 6.3 min on 16 vCPUs (AMD EPYC).", "Together these used 2.5 vCPU-hours."]}}